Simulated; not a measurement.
{"property": "formation energy of a vacancy, by several methods", "host": "Al2O3", "host_structure": "corundum", "defect": "neutral vacancy of O", "charge": 0, "unpaired_electrons": 0, "definition": "The energy to take one atom of O out of the crystal and into half a free O₂ molecule in its triplet, which each method calculates in a box of 11 Å at Γ, with no empirical correction. The vacancy was relaxed from one slightly shaken start, and no other form or spin was sought. The neutral state needn't be the stable one.", "in_every_method": "The structures are r²SCAN's, in fixed supercells on the host's r²SCAN lattice, and the other methods' values are at those. A method shares the doubts of those that it builds on. There is no zero-point, thermal or spin–orbit term, and the two functionals have no added dispersion term. The values are for supercells with no spin polarisation, and a state with opposite moments on two parts of the defect can be lower.", "check_against_measurements": "The measured energies are few and unsure, and were converted to these references. Those of O vacancies are in MgO, SrO, BaO, Cu₂O and ThO₂, where ThO₂'s is of an ionised vacancy, and the methods agree far better with each other than with MgO's, BaO's and ThO₂'s. Those of F centres are in CsCl, CsBr and CsI.", "methods": [{"method": "r²SCAN", "program": "dft", "how": "Plane-wave PAW DFT at 520 eV, in 270 sites. The structures were relaxed with Γ alone, and the value is from single points with one mean-value k-point.", "known_error": "It missed 5 measured O vacancies by 0.98 eV on average (at worst 1.89 too low), and 3 F centres by 0.27.", "formation_energy_eV": 7.46}, {"method": "HSE06", "program": "dft", "how": "r²SCAN's value, plus the change from r²SCAN to HSE06 in self-consistent single points, in 80 sites at 520 eV with 2×2×2 k-points.", "known_error": "It missed 5 measured O vacancies by 1.25 eV on average (at worst 2.31 too low), and 3 F centres by 0.53.", "formation_energy_eV": 7.14}, {"method": "RPA+ on r²SCAN's orbitals", "program": "dft", "how": "r²SCAN's value, plus the change from r²SCAN to exact exchange with random-phase correlation and a local short-range correction, evaluated once on r²SCAN's orbitals. That is for the whole cell of 80 sites at 500 eV, without the cores' correlation, at the one k-point (½, ½, 0).", "known_error": "It missed 5 measured O vacancies by 0.90 eV on average (at worst 1.82 too low), and 3 F centres by 0.13.", "formation_energy_eV": 7.51, "each_run_with_its_scf": ["4.5 minutes on 32 vCPUs, with 13 GiB", "4.3 minutes on 32 vCPUs, with 13 GiB", "0.5 minutes on 32 vCPUs, with 3 GiB"]}, {"method": "RPA+ on HSE06's orbitals", "program": "dft", "how": "HSE06's value, plus the change from HSE06 to exact exchange with random-phase correlation and a local short-range correction, evaluated once on HSE06's orbitals. That is for the whole cell of 80 sites at 500 eV, without the cores' correlation, at the one k-point (½, ½, 0).", "known_error": "It missed 5 measured O vacancies by 0.86 eV on average (at worst 1.76 too low), and 3 F centres by 0.12.", "formation_energy_eV": 7.55, "each_run_with_its_scf": ["7.0 minutes on 32 vCPUs, with 19 GiB", "6.2 minutes on 32 vCPUs, with 19 GiB", "1.1 minutes on 32 vCPUs, with 3 GiB"]}, {"method": "CCSD(T) embedded in RPA+", "program": "dft", "how": "The value in RPA+ on HSE06's orbitals, plus the change when coupled cluster with singles, doubles and perturbative triples replaces it for 40 electrons on and around 5 O and 4 Al in the perfect crystal, and for the same region with its defect, in the same cell and at the same k-point. It keeps about 8 to 11 virtual natural orbitals for each occupied one, with an MP2 correction for more. The rest of the crystal stays in RPA+. The molecule is wholly in CCSD(T).", "known_error": "It missed 5 measured O vacancies by 0.84 eV on average (at worst 1.71 too low), and 3 F centres by 0.05. More virtual orbitals raised MgO's by 0.03 eV, but a Schottky pair's in NaCl by 0.27. No larger region was tried, and it could move a value by tenths of an eV.", "formation_energy_eV": 7.75, "each_run_with_its_scf_and_rpa": ["13.8 minutes on 32 vCPUs, with 23 GiB", "12.7 minutes on 32 vCPUs, with 21 GiB", "1.1 minutes on 32 vCPUs, with 3 GiB", "3.3 minutes on 32 vCPUs, with 8 GiB"]}], "warnings_in_those_runs": {"correlation_precision": "With these settings, the correlated method runs partly below double precision."}, "structures": {"about": "r²SCAN's places in the smaller cell, in Å, of the atoms near the change, in the perfect crystal and then with each defect. A star marks CCSD(T)'s region.", "unit_cell_ang": [[2.379, 4.121, 0.0], [-2.379, 4.121, 0.0], [0.0, -2.747, 4.332]], "supercell_ang": [[4.759, 8.242, 0.0], [-4.759, 8.242, 0.0], [0.0, -5.495, 8.663]], "atoms": ["O* 0.00 0.00 0.00 → absent", "Al* 0.92 -1.37 0.84 → 0.88 -1.30 0.79", "Al* 0.92 1.37 -0.84 → 0.88 1.30 -0.80", "Al* -1.46 0.00 1.32 → -1.47 0.00 1.33", "Al* -1.46 0.00 -1.32 → -1.47 0.00 -1.34", "O* -2.19 -1.26 0.00 → -2.17 -1.26 -0.01", "O* -2.19 1.26 0.00 → -2.17 1.25 0.00", "O* -0.54 -1.37 2.17 → -0.55 -1.36 2.16", "O* -0.54 1.37 -2.17 → -0.55 1.36 -2.17", "O -0.73 1.48 2.17 → -0.73 1.48 2.15", "O -0.73 -1.48 -2.17 → -0.73 -1.48 -2.16", "O 1.65 -0.11 2.17 → 1.65 -0.10 2.16", "O 1.65 0.11 -2.17 → 1.65 0.10 -2.17", "O 0.19 2.86 0.00 → 0.19 2.85 0.00", "O 0.19 -2.86 0.00 → 0.19 -2.85 -0.01", "O 2.57 1.26 0.00 → 2.58 1.26 0.00", "O 2.57 -1.26 0.00 → 2.58 -1.26 -0.01", "Al -1.46 2.75 0.84 → -1.46 2.75 0.84", "Al -1.46 -2.75 -0.84 → -1.46 -2.75 -0.85"]}, "run_times": ["r²SCAN relaxation of the crystal, in the DFT code (10 atoms): 11 s on 16 vCPUs (AMD EPYC).", "r²SCAN relaxation, in the DFT code, 3 runs (2 to 269 atoms): 8 to 29 s each on 16 vCPUs (AMD EPYC).", "r²SCAN single point, in the DFT code, 5 runs (2 to 270 atoms): 11 to 33 s each on 16 vCPUs (AMD EPYC).", "HSE06 single point, in the DFT code, 3 runs (2 to 80 atoms): 15 to 39 s each on 16 vCPUs (AMD EPYC).", "RPA+ single point on r²SCAN's orbitals, in the DFT code, 2 runs (79 to 80 atoms): 261 to 274 s each on 32 vCPUs (AMD EPYC).", "RPA+ single point, in the DFT code, 2 runs (2 atoms): 34 to 67 s each on 32 vCPUs (Intel Xeon).", "RPA+ single point on HSE06's orbitals, in the DFT code, 2 runs (79 to 80 atoms): 375 to 420 s each on 32 vCPUs (AMD EPYC).", "CCSD(T) within RPA+ single point on HSE06's orbitals, in the DFT code, 2 runs (79 to 80 atoms): 763 to 832 s each on 32 vCPUs (AMD EPYC).", "CCSD(T) within RPA+ single point, in the DFT code (2 atoms): 201 s on 32 vCPUs (Intel Xeon)."]}